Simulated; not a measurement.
{"subject": "Diffusion of one Pb adatom on monolayer 1T-PtSe₂", "series": ["Adatoms on monolayer 1T-PtSe₂, in which the adatom changes", "Pb adatoms on free-standing monolayers, in which the monolayer changes"], "substrate": "The cell has Pt₁₆Se₃₂ and one adatom, in 14.74 × 14.74 Å at 60°, and is 18.2 Å high. The sheet is free-standing, with no atom held, and its unstrained r²SCAN+rVV10 lattice constant is 3.684 Å. The clean slab was relaxed in each semilocal method, also from one random shake, which found nothing lower by over 0.02 eV.", "method": {"r²SCAN+rVV10": "Plane-wave PAW in the DFT code, with a cutoff of 570 eV (the middle of a smooth one), 2 × 2 k-points centred on Γ, Gaussian smearing of 0.01 eV extrapolated to zero, and a dipole correction. Spin is collinear, with a free moment. Each site and saddle is converged to 0.03 eV/Å on DFT's own forces, and each saddle's DFT curvature along its path is negative or nearly zero, unless a doubt says otherwise. Forces had an SCF tolerance of 1e-6 eV an atom, which is looser than the default. Each energy had the default, and the program's search for lower electronic states.", "rev-vdW-DF2": "Converged in the same way at its own lattice constant (+0.9%), with a cutoff of 420 eV. r²SCAN+rVV10's points didn't give its barriers, so it had a search of its own, from those paths.", "PBEsol": "Converged in the same way at its own lattice constant (+0.4%), with a cutoff of 420 eV. r²SCAN+rVV10's points didn't give its barriers, so it had a search of its own, from those paths.", "HSE06+D3(BJ)": "Single points on r²SCAN+rVV10's structures, at 420 eV, with the search for lower electronic states. D3 has its published weights, under which its coefficients can jump along a path, so the barriers are HSE06's without it. Only each route's highest saddle was repeated.", "search": "The learned potential PET-MAD-S v1.6.0, corrected to this case's 39 r²SCAN+rVV10 points, proposed the structures. From 8 unlike places it found 2 sites and traced 1 path between sites. Exchange with the surface's atoms isn't covered. Every energy here is DFT's, but which sites a saddle joins, and the stability of each point in other directions, rest on that corrected potential.", "left_out": "The energies have no zero-point or thermal part, and no spin–orbit coupling. The cell is neutral, and the surface has no defects but those named."}, "known_errors": ["Against 87 measured barriers on flat faces, mostly of metals, r²SCAN+rVV10's median error is 26% (0.08 eV), more often too high than too low, which misses our mark of 20%. Between cases that share an adatom or a substrate and differ by over 0.1 eV, it has the right order in 169 of 186 pairs, with a mean error of 47% of the mean difference. The measurements have errors too, and those of different laboratories sometimes differ severalfold. Only 9 of them aren't on metals (Ge(001), Si(001), TiO2(110), graphene), and there the median error is 31% (0.09 eV), or 26% in PBEsol.", "Against 26 measured adsorption energies of metal atoms, nearly all on metals, r²SCAN+rVV10's median error is 26% (0.53 eV; always guessing the measured median gives 15%), and it binds too strongly in 21. That misses our mark of 10%.", "A harder search from other starts, begun on another potential, was made for 10 random cases of this sort. It changed 1 of 8 barriers by over 0.03 eV (+0.03 eV), and 1 more had a value in only one of the searches. Rearranged structures are only met by chance, and it met one over 0.1 eV below the usual search's lowest in none of those cases. In one its lowest site was 0.4 eV (15%) higher.", "In 5 random cases on sheets, a wider cell changed barriers by a mean of 0.01 eV (2% of their mean size) and at most 0.02 eV, and adsorption energies by a mean of 0.03 eV (1% of their mean size) and at most 0.08 eV. In 1 case the larger cell gave no barrier."], "meanings": "An adsorption energy is from the clean slab and the free atom, and is negative where the atom binds. A barrier for hopping is the highest saddle on the lowest route that was found from the adatom's lowest site to a copy of it, less that site's energy. A structure counts as rearranged, and not as a site, if an atom of the slab has left its place, or if the adatom lies over 2 Å below where it would touch the slab from above (by covalent radii).", "doubts": ["Some of these results are doubtful; see the notes after them."], "energies_eV": {"barrier for hopping, in the easiest direction": {"r²SCAN+rVV10": 0.056, "rev-vdW-DF2": 0.127, "PBEsol": 0.154}, "adsorption energy": {"r²SCAN+rVV10": -1.559, "rev-vdW-DF2": -1.783, "PBEsol": -1.87, "HSE06+D3(BJ)": -1.628}}, "not_found": ["HSE06 has no barrier for hopping in the easiest direction, as it puts the saddle's structure 0.008 eV below the site's."], "agreement_between_methods": ["The barrier for hopping spans 0.098 eV among these 3 methods, or 87% of their mean size.", "The adsorption energy spans 0.311 eV among these 4 methods, or 18% of their mean size.", "They agree on the sign of each energy that more than one of them gives."], "rates_per_second": {"about": "At 25, 100, 250 and 400 °C, for crossing one copy of that saddle from the site that its barrier counts from, by transition-state theory with no tunnelling or recrossing. Every method takes r²SCAN+rVV10's prefactors, which treat the adatom alone, on a held slab, as a quantum harmonic oscillator. The prefactors haven't been checked against measurements, and an error of 0.1 eV in a barrier changes a rate 49-fold at 25 °C and 5.6-fold at 400 °C.", "hopping, in the easiest direction": {"prefactor": "1.2e12, 1.2e12, 1.2e12, 1.2e12 (from vibrations of 1.4, 1.4 and 2.5 THz at the site, and 1.7 and 2.4 THz across the saddle)", "note": "The barrier is under 3 kT from 25 °C in r²SCAN+rVV10, and from 250 °C in rev-vdW-DF2, and from 400 °C in PBEsol. The motion is then no longer by separate hops, and the rate is only a scale.", "r²SCAN+rVV10": "1.3e11, 2.1e11, 3.4e11, 4.5e11", "rev-vdW-DF2": "8.4e9, 2.3e10, 7.1e10, 1.3e11", "PBEsol": "3.0e9, 9.8e9, 3.9e10, 8.3e10", "fastest_over_slowest": "45, 21, 8.8, 5.4"}}, "routes_in_r²SCAN+rVV10": {"barrier for hopping, in the easiest direction": "Routes of this height span the whole plane. On the corrected potential one of them has 2 moves, of 2.1 and 2.1 Å, and advances by (-1.8, -3.2) Å."}, "sites_and_saddles_in_r²SCAN+rVV10": {"lowest site": {"place": "the site above Pt", "nearest_neighbours_A": "2 Se at 2.87, 1 Se at 2.88, 1 Pt at 3.26", "height_over_the_clean_slab's_outermost_atom_A": 1.97, "most_displaced_atom_of_the_slab": "Se, by 0.07 Å", "adatom's_Bader_charge_e": 0.75, "adatom's_Hirshfeld_moment_muB": 0.24, "cell's_moment_muB": 1.0, "atoms_around_the_adatom_A": "Pb 0.00 0.00 0.00; Se 0.00 -2.15 -1.91; Se 1.86 1.08 -1.91; Se -1.86 1.08 -1.91; Pt 0.00 0.00 -3.26; Se 3.71 -2.14 -1.97; Se -3.71 -2.14 -1.97; Se 0.00 4.29 -1.97"}, "saddle of the hop": {"energy_over_the_lowest_site_eV": 0.056, "place": "0.7 Å from the site above Pt", "nearest_neighbours_A": "1 Se at 2.80, 1 Se at 2.81, 1 Se at 3.49, 1 Pt at 3.49", "height_over_the_clean_slab's_outermost_atom_A": 2.12, "most_displaced_atom_of_the_slab": "Se, by 0.10 Å", "adatom's_Bader_charge_e": 0.63, "adatom's_Hirshfeld_moment_muB": 0.37, "cell's_moment_muB": 0.5, "adatom's_rough_share_of_the_motion_along_the_path": 0.94, "atoms_around_the_adatom_A": "Pb 0.00 0.00 0.00; Se -0.55 -1.79 -2.08; Se 1.29 1.40 -2.07; Se -2.41 1.42 -2.08; Pt -0.57 0.36 -3.42; Se 3.12 -1.78 -2.08"}, "other site 1": {"energy_over_the_lowest_site_eV": 0.016, "place": "the site above a chalcogen of the lower plane", "nearest_neighbours_A": "1 Se at 2.87, 2 Se at 2.88", "height_over_the_clean_slab's_outermost_atom_A": 2.07, "most_displaced_atom_of_the_slab": "Se, by 0.11 Å", "adatom's_Bader_charge_e": 0.74, "adatom's_Hirshfeld_moment_muB": 0.0, "highest_filled_and_lowest_empty_level_at_the_sampled_k_points_from_the_vacuum_eV": {"r²SCAN+rVV10": [-4.35, -4.17]}, "atoms_around_the_adatom_A": "Pb 0.00 0.00 0.00; Se -1.80 -1.03 -1.99; Se 1.81 -1.03 -1.99; Se 0.00 2.09 -1.98; Pt 0.01 -2.12 -3.36; Pt -1.84 1.08 -3.36; Pt 1.85 1.08 -3.36"}}, "in_the_other_searches": {"rev-vdW-DF2": {"lowest site": {"place": "the site above Pt", "nearest_neighbours_A": "1 Se at 2.91, 2 Se at 2.92, 1 Pt at 3.31", "size_of_the_adatom's_moment_muB": 0.23}, "saddle of the easiest hop": {"place": "0.7 Å from the site above a chalcogen of the lower plane", "nearest_neighbours_A": "2 Se at 2.85", "size_of_the_adatom's_moment_muB": 0.28}}, "PBEsol": {"lowest site": {"place": "the site above Pt", "nearest_neighbours_A": "3 Se at 2.87, 1 Pt at 3.20", "size_of_the_adatom's_moment_muB": 0.23}, "saddle of the easiest hop": {"place": "0.8 Å from the site above a chalcogen of the lower plane", "nearest_neighbours_A": "2 Se at 2.79", "size_of_the_adatom's_moment_muB": 0.26}}}, "clean_surface": {"band_edges_on_a_Γ_centred_3x3_mesh_from_the_vacuum_eV": {"r²SCAN+rVV10": [-5.95, -4.36], "HSE06+D3(BJ)": [-6.08, -4.12]}, "the_same_at_the_k_points_of_the_adatom's_runs,_which_can_miss_the_edges": {"r²SCAN+rVV10": [-5.95, -4.35], "HSE06+D3(BJ)": [-6.08, -4.12]}}, "free_atom": {"moment_muB": {"r²SCAN+rVV10": 2.0, "rev-vdW-DF2": 2.0, "PBEsol": 2.0, "HSE06+D3(BJ)": 2.0}, "has_fractional_occupations_in": ["rev-vdW-DF2", "PBEsol"]}, "notes_on_the_results": {"doubts": ["For the other site 1, the program warned in r²SCAN+rVV10 that it couldn't confirm the electronic state as the lowest.", "In r²SCAN+rVV10 the lowest site and saddle of the hop have partly filled or nearly touching levels, so the energy and moment there may depend on the cell and the k-mesh, and no polaron was sought.", "For the lowest site, the program warned in HSE06+D3(BJ) of changed filling.", "For the lowest site, the program warned in HSE06+D3(BJ) that the state's uneven filling of the k-points may be an artefact of exact exchange.", "In HSE06+D3(BJ) the lowest site and saddle of the hop have partly filled or nearly touching levels, so the energy and moment there may depend on the cell and the k-mesh, and no polaron was sought.", "In HSE06+D3(BJ) the spin differs between a site and its saddle. The barrier assumes that it changes freely, and a crossing of the two states elsewhere on the path could lie higher."]}, "run_times": ["r²SCAN+rVV10 scan of a sheet's lattice constant in the DFT code (3 atoms): 21 s on 8 vCPUs (AMD EPYC).", "r²SCAN+rVV10 relaxation of a clean slab (48 atoms): 189 s on 16 vCPUs (AMD EPYC).", "search for sites and paths on the learned potential PET-MAD-S v1.6.0 (49 atoms): 33 s on 8 vCPUs (Intel Xeon).", "r²SCAN+rVV10 single points that steer the search in the DFT code, 6 runs (49 atoms): 16 to 36 s each on one H100.", "search for sites and paths on the learned potential PET-MAD-S v1.6.0, corrected to the DFT points so far, 8 runs (49 atoms): 65 to 208 s each on 8 vCPUs (AMD EPYC, Intel Xeon).", "r²SCAN+rVV10 points that settle a minimum, and its search for lower states, in the DFT code, 2 runs (49 atoms): 86 to 95 s each on one H100.", "r²SCAN+rVV10 points that settle a saddle, and its search for lower states, in the DFT code (49 atoms): 88 s on one H100.", "r²SCAN+rVV10 single point of a clean slab, with the search for lower states, in the DFT code (48 atoms): 529 s on 16 vCPUs (Intel Xeon).", "r²SCAN+rVV10 states of a free atom in the DFT code (1 atoms): 298 s on 8 vCPUs (AMD EPYC).", "r²SCAN+rVV10 single point of a clean slab, for its band edges, in the DFT code (48 atoms): 19 s on 32 vCPUs (Intel Xeon).", "r²SCAN+rVV10 single points for the adatom's vibrations in the DFT code, 2 runs (49 atoms): 29 to 33 s each on one H100.", "rev-vdW-DF2 scan of a sheet's lattice constant in the DFT code (3 atoms): 20 s on 8 vCPUs (AMD EPYC).", "rev-vdW-DF2 relaxation of a clean slab, 2 runs (48 atoms): 35 to 145 s each on 16 vCPUs (Intel Xeon, Intel Xeon Platinum 8488C).", "rev-vdW-DF2 single point of a clean slab, with the search for lower states, in the DFT code (48 atoms): 95 s on 16 vCPUs (Intel Xeon).", "rev-vdW-DF2 states of a free atom in the DFT code (1 atoms): 44 s on 8 vCPUs (AMD EPYC).", "rev-vdW-DF2 points that settle a saddle, and its search for lower states, in the DFT code (49 atoms): 69 s on one H100.", "rev-vdW-DF2 points that settle a minimum, and its search for lower states, in the DFT code, 2 runs (49 atoms): 26 to 33 s each on one H100.", "rev-vdW-DF2 single points that steer the search in the DFT code, 4 runs (49 atoms): 12 to 18 s each on one H100.", "PBEsol scan of a sheet's lattice constant in the DFT code (3 atoms): 13 s on 8 vCPUs (AMD EPYC).", "PBEsol relaxation of a clean slab, 2 runs (48 atoms): 21 to 378 s each on 16 vCPUs (AMD EPYC, Intel Xeon).", "PBEsol single point of a clean slab, with the search for lower states, in the DFT code (48 atoms): 104 s on 16 vCPUs (Intel Xeon).", "PBEsol states of a free atom in the DFT code (1 atoms): 67 s on 8 vCPUs (AMD EPYC).", "PBEsol points that settle a saddle, and its search for lower states, in the DFT code (49 atoms): 56 s on one H100.", "PBEsol points that settle a minimum, and its search for lower states, in the DFT code, 2 runs (49 atoms): 25 to 34 s each on one H100.", "PBEsol single points that steer the search in the DFT code, 4 runs (49 atoms): 10 to 21 s each on one H100.", "HSE06+D3(BJ) single point of a clean slab, with the search for lower states, in the DFT code (48 atoms): 36 s on one H100.", "HSE06+D3(BJ) states of a free atom in the DFT code (1 atoms): 391 s on 8 vCPUs (Intel Xeon).", "HSE06+D3(BJ) single point of a clean slab, for its band edges, in the DFT code (48 atoms): 9 s on one H100.", "HSE06+D3(BJ) single points, with the search for lower states, in the DFT code (49 atoms): 117 s on one H100."]}